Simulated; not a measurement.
{"step": "CH3CH2CH2C* → CH3CH2CHC* + H*", "face": "θ-CuAl₂(001)", "about": "Part of a network of reactions for the thermal atomic layer deposition of CuAl2 on itself. The slab was cut from the crystal at rev-vdW-DF2's lattice (a = 6.044, c = 4.870 Å), and is 7.1 Å thick, with its lowest 55% of atoms held and Al outermost. In rev-vdW-DF2 it had the lowest surface energy of 29 endings of 9 low-index faces that aren't polar, each in its smallest cell, at chemical potentials midway between those of the film's equilibria with its two neighbouring solids. In rev-vdW-DF2's tests of this slab with Cl, CO and an adatom, a finer k-mesh than the energies' moved an energy of adsorption by up to 0.07 eV (5.8%), a wider cell (where the site was the same) by 0.02 eV (1.8%), and more held layers by 0.10 eV (8.0%), where the percentages are of those energies' mean size. The film is taken to be this form of the crystal, though it may grow in another, or be amorphous.", "method": "Plane-wave PAW DFT in our DFT code. rev-vdW-DF2 made the structures and vibrations, from starts that learned potentials proposed, and r²SCAN+rVV10, optB88-vdW and RPBE are single points on those structures. optB88-vdW is close kin to rev-vdW-DF2, so their agreement shows little, and RPBE has no dispersion, so it binds large fragments too weakly. A star marks what is adsorbed. Each fragment is alone in its cell on a clean face, where a film that grows is crowded and rough. Energies are electronic, with no zero-point energy unless they say so. The slab is Al64Cu24, with its lowest 48 atoms held, in a cell of 1.46 nm² by 25 Å, with a dipole correction. Its k-mesh is 3×3 for structures and 3×3 for energies, which are extrapolated from a Gaussian smearing of 0.2 eV. Each energy had a search for lower electronic states. rev-vdW-DF2's also tested for a magnet, and the other methods have spin only where it found one. Wavenumbers are with the slab held still, so by the reduced mass the stretch of a bond to one of its atoms is too low, by up to about half where that atom is much the lighter. Reactants and products are each at their lowest found, and apart, from runs that aren't among those timed here. Atoms count as bonded within 1.22 times the sum of their covalent radii plus 0.1 Å, and hollows of different stacking aren't told apart.", "search": "The learned potential PET-MAD began 18 scans and 40 guesses with the bonds half made, and refined the lowest, which it also tried at 24 other places. Another learned potential climbed from 32 copies of the lowest tops. DFT tried 2 of the lowest paths, and a lower one may exist. Moves between sites and conformers are taken to be faster than the step. One calculator jumped between all these structures, which is the likely cause of any warning on its trajectory's energy.", "known_errors": ["Against 15 barriers of small molecules on Ru, Rh, Ir and NiAl, derived from measurements (three are those of functionals that match molecular beams, one of them RPBE), the mean absolute error was 0.41 eV (46% of the mean size) in rev-vdW-DF2, 0.50 (55%) in r²SCAN+rVV10, 0.35 (39%) in optB88-vdW and 0.16 (18%) in RPBE. On average rev-vdW-DF2 put the 7 from the gas 0.56 eV (77%) too low, the 5 splittings on the surface 0.29 eV (31%) too low and the 3 recombinations 0.28 eV (22%) too high. In rev-vdW-DF2, 29 differences between them of over 0.2 eV (0.87 on average) were 58% off, and 86% had the right sign. So rev-vdW-DF2 missed our pass mark (0.2 eV and 25%, with differences under 50% off and 85% right in sign). RPBE met it. Trends between faces are barely tested. No measured case had a halogen, a precursor or a large ligand, or was on Mo or a silicide.", "A random 162 steps were searched again on PET-MAD alone, about three times as hard and from another seed. In rev-vdW-DF2 its top was over 0.1 eV lower (about 14% of a typical barrier) in 24, and that much higher in 11. Only 10 of the lower ones were converged saddles that lead to the products, and those were at most 0.5 eV lower.", "As a test of the program alone, VASP made r²SCAN+rVV10 single points on the same structures for 1099 steps of smaller fragments without spin. Its barriers differed from our DFT code's by a mean 0.004 eV (0.6% of their mean size), and by at most 0.03."], "outcome": "The top is a saddle that was converged on DFT's forces, with a negative curvature along its mode. DFT relaxations from its two sides gave the structures before and after it. Those could stop at 0.05 eV/Å, so either may be a shelf and no true minimum.", "top_above_the_reactants_eV": {"rev-vdW-DF2": 1.15, "r²SCAN+rVV10": 1.25, "optB88-vdW": 1.13, "RPBE": 1.25, "range": "0.12 eV, 10% of their mean size (0.12 eV without RPBE)"}, "reaction_energy_eV": {"rev-vdW-DF2": 0.63, "r²SCAN+rVV10": 0.65, "optB88-vdW": 0.6, "RPBE": 0.67, "range": "0.07 eV, 11% of their mean size (0.05 eV without RPBE)", "signs": "agree"}, "rates": {"about": "By transition-state theory, at kT/h over the highest in free energy of the top and the two sides, with no tunnelling, diffusion or count of equivalent paths. Where two fragments meet, a constant is per site, and is to be multiplied by both coverages. The adsorbate's atoms vibrate harmonically on a rigid slab, with imaginary modes and those under 50 cm⁻¹ raised to that, which understates the entropy of what is loosely bound.", "°C": [200, 300, 400], "forward": {"rev-vdW-DF2_zero_point_change_to_the_top_eV": -0.18, "rev-vdW-DF2_prefactor_over_the_top_at_300_°C_per_s": "7.3e+12", "log10_rate_constant_per_s": {"rev-vdW-DF2": [2.5, 4.4, 5.7], "r²SCAN+rVV10": [1.5, 3.5, 5.0], "optB88-vdW": [2.7, 4.6, 5.9], "RPBE": [1.5, 3.5, 5.0], "range": [1.2, 1.1, 0.9], "range_without_RPBE": [1.2, 1.1, 0.9]}}, "backward": {"rev-vdW-DF2_zero_point_change_to_the_top_eV": -0.02, "rev-vdW-DF2_prefactor_over_the_top_at_300_°C_per_s": "4.0e+12", "log10_rate_constant_per_s": {"rev-vdW-DF2": [7.2, 8.2, 8.8], "r²SCAN+rVV10": [6.5, 7.5, 8.3], "optB88-vdW": [7.1, 8.1, 8.8], "RPBE": [6.7, 7.7, 8.5], "range": [0.7, 0.7, 0.5], "range_without_RPBE": [0.7, 0.7, 0.5]}}}, "in_rev-vdW-DF2": {"apart": {"CH3CH2CH2C*": "C to 3 Al", "CH3CH2CHC*": "C to 3 Al; C to 1 Al", "H*": "H to 1 Al"}, "along_the_path": {"before": {"eV_against_the_top_on_the_structures_mesh": -1.16, "parting_C2–H3_Å": 1.11, "bonded": "C to 3 Al"}, "top": {"eV_against_the_top_on_the_structures_mesh": 0.0, "parting_C2–H3_Å": 1.82, "bonded": "C to 3 Al; H to 1 Al"}, "after": {"eV_against_the_top_on_the_structures_mesh": -0.51, "parting_C2–H3_Å": 3.72, "bonded": "C to 3 Al; C to 1 Al; H to 1 Al"}}, "at_the_top": {"bonds_to_the_slab_Å": {"C1–Al(s)": [2.0, 2.02, 2.1], "H3–Al(s)": [1.71]}, "own_bonds_Å": {"C1–C2": 1.41, "C2–C5": 1.51, "C5–C8": 1.54}, "bader_charge_e": -2.26, "bader_charges_e": {"C1": -1.78, "C2": 0.0, "C5": 0.05, "C8": 0.03}, "work_function_eV": {"clean": 4.06, "with_it": 3.84}, "largest_move_of_a_slab_atom_Å": 0.7, "wavenumbers_cm-1": "560i 41 67 107 202 221 247 380 406 438 589 660 781 863 874 981 1030 1090 1189 1229 1263 1312 1350 1410 1424 1439 1450 2883 2937 2950 2969 3005 3011", "structure_Å": "C1 0.00 0.00 1.25; C2 -0.60 -0.45 2.44; H3 -1.78 -1.71 1.84; H4 -0.11 -1.25 3.02; C5 -1.59 0.36 3.22; H6 -2.12 -0.28 3.95; H7 -2.36 0.78 2.54; C8 -0.89 1.52 3.95; H9 -0.11 1.15 4.63; H10 -0.42 2.21 3.23; H11 -1.62 2.10 4.55; Al(s) 0.80 -1.40 0.07; Al(s) 1.34 1.38 0.40; Al(s) -1.36 0.76 -0.04; Al(s) -2.36 -2.29 0.35"}}, "doubts": ["Some of these results are doubtful; see the notes after them."], "notes_on_the_results": {"doubts": ["The top moves distant atoms of the slab by up to 0.46 Å, so its energy may include a change of the face itself."]}, "run_times": ["a search for a fragment's poses with the learned potential PET-MAD (99 atoms): 599 s on 16 vCPUs (AMD EPYC).", "a search for a step's saddles with the learned potential PET-MAD (99 atoms): 493 s on 16 vCPUs (AMD EPYC).", "rev-vdW-DF2 search for a saddle and its ends in our DFT code, with the learned potential PET-MAD choosing the steps (99 atoms): 1,314 s on 16 vCPUs (AMD EPYC).", "rev-vdW-DF2 relaxation of a slab in our DFT code (88 atoms): 45 s on 16 vCPUs (AMD EPYC).", "rev-vdW-DF2 single point on a slab in our DFT code, with a search for lower electronic states, 3 runs (88 to 99 atoms): 29 to 330 s each on 16 vCPUs (AMD EPYC).", "r²SCAN+rVV10 single point on a slab in our DFT code, with a search for lower electronic states, 2 runs (88 to 99 atoms): 112 to 224 s each on 16 vCPUs (AMD EPYC).", "optB88-vdW single point on a slab in our DFT code, with a search for lower electronic states, 2 runs (88 to 99 atoms): 32 to 53 s each on 16 vCPUs (AMD EPYC).", "RPBE single point on a slab in our DFT code, with a search for lower electronic states, 2 runs (88 to 99 atoms): 34 to 61 s each on 16 vCPUs (AMD EPYC).", "searches for saddles and their ends with a learned potential, and not DFT (99 atoms): 20 s on one shared H100.", "rev-vdW-DF2 force constants of an adsorbate by finite differences in our DFT code, 2 runs (99 atoms): 903 to 1,289 s each on 16 vCPUs (AMD EPYC)."]}